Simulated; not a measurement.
{"material": "amorphous SiO₂/largely crystalline HfO₂ with an oxide layer of 75% La and 25% Al", "family": "dipole layers between amorphous silica and largely crystalline hafnia", "design": {"dopant": "La", "codopant": "Al", "share": 25}, "added_cations_1e14_per_cm2": {"Al": 1.81, "La": 5.44}, "method": "Learned potentials made this structure. NEP89 quenched the two films, and PET-MAD relaxed them, and then, with every mass set to 25 u, melted the middle of the stack at 5000 K, held it at 3200 K for 4.5 ps, cooled it to 1400 K in 9 ps and then to 100 K, and relaxed it. r²SCAN at 500 eV (PAW, Γ point, dipole correction) then relaxed it for up to 12 steps, towards 0.12 eV/Å. Atoms tagged 0 stayed where the potentials put them, and those tagged 2 moved as one body. The undoped stacks' and crystalline oxides' values were calculated beforehand in the DFT code, with the same PAW files. A threshold shift is the vacuum step of a blank, which is the same stack with a layer of HfO₂, less this stack's.", "check_against_measurements": "This method missed its check: for six elements, differences between mean shifts were 0.32 V off, where 0.25 was allowed and predicting no change gives 0.44. That supports a large change's direction, and not its size. The other quantities are unchecked. Measured with Al alone, in other stacks: +40 mV for each 10¹⁴/cm² (Suarez-Segovia et al., IEEE Electron Device Letters), and +0.12 V for 0.56 nm of its oxide (Zheng et al., IEEE Transactions on Electron Devices, 2022).", "limits": "There is no silicon channel, gate metal or fixed charge, and the layer was put at the interface by hand. The potentials have no explicit long-range electrostatics. PET-MAD's energies favour large dipoles more than r²SCAN's do, so it probably exaggerates differences between layers. The slab's free faces can set its gap. The melt's height is fixed by an assumed volume for each oxide, which the added thickness mostly repeats.", "note": "This is one small glass. Its step scatters from glass to glass by 0.6 to 1.2 V, depending on the layer, so only the mean of many is a prediction. A state's shares are as the DFT code divides it among the atoms, and another division would give other shares.", "zero_of_the_shifts": "The blank only adds HfO₂ to HfO₂, which should shift nothing, yet its vacuum step lies 0.26 ± 0.05 V from that of the stack with no layer, for an unknown cause. So the zero of these shifts is unsure by about that much, and those from the blank were mostly more negative than the measured ones.", "threshold_shift_of_all_cells_V": {"mean": -0.486, "standard_error": 0.073, "cells": 128, "mean_from_the_stack_with_no_layer": -0.221}, "r2SCAN": {"vacuum_step_hafnia_less_silica_eV": -1.957, "slab_gap_eV": 4.182, "highest_filled_state_shares": {"O": 0.94, "Si": 0.03, "Hf": 0.0, "La": 0.03, "Al": 0.0}, "lowest_empty_state_shares": {"O": 0.42, "Si": 0.0, "Hf": 0.54, "La": 0.04, "Al": 0.0}, "threshold_shift_V": 0.364, "largest_force_left_eV_per_angstrom": 0.108, "dopants": {"Al": {"effective_coordination_number": 4.62, "oxygen_bond_angstrom": 1.863, "share_of_its_oxygens_on_Si": 0.22, "share_of_its_oxygens_on_Hf": 0.67}, "La": {"effective_coordination_number": 5.37, "oxygen_bond_angstrom": 2.425, "share_of_its_oxygens_on_Si": 0.33, "share_of_its_oxygens_on_Hf": 0.67}}, "Si_O_Si_bridges": 43, "oxygens_on_one_Si": 10, "O_O_bonds": 0}, "structure_from_the_learned_potentials": {"cell_angstrom": [10.5, 10.5, 29.0], "elements": "O O O Si O O Si O O Si Si Si O O Si Si O Si O Si O Si Si Si O O Si O Si O O O Si Si O O Si O O Si O O Si O O O O O O O O O O Si O Si Si O O Si O O O O O O O O Si O O O O O O O Hf Hf Hf Hf Hf Hf O Hf O Hf O O O O Hf O Hf O O O Hf O O Hf O O O O O O Hf Hf O O O O Hf Hf O O O O O O O O O O Hf O O O O O Hf Hf Hf Hf O Hf O Hf O O O O O Hf O O O O La La O O La La O La O O La O Al O Al O", "tags": "10010000100000111011110111110010001010000100001011110011000110000111010121122221211111121222112222112211111121212121211121222121221122221212122111111111111111111111", "positions_angstrom": [[2.818, 9.604, 12.628], [1.394, 6.51, 7.296], [8.62, 4.161, 5.039], [0.685, 6.378, 10.891], [8.257, 10.079, 8.579], [5.277, 7.773, 5.511], [3.845, 8.242, 6.079], [9.301, 0.424, 6.477], [4.878, 8.175, 10.117], [4.896, 7.31, 8.789], [1.675, 0.043, 8.664], [8.517, 4.153, 8.167], [9.757, 8.275, 7.21], [2.667, 0.768, 7.628], [8.293, 10.147, 10.21], [7.046, 2.477, 10.914], [5.646, 2.613, 11.845], [6.628, 7.547, 6.365], [4.463, 5.833, 9.359], [3.151, 0.132, 11.47], [4.025, 2.136, 9.725], [5.575, 9.104, 11.238], [4.367, 3.67, 6.082], [4.674, 6.116, 13.59], [9.602, 9.635, 10.936], [10.39, 4.93, 11.004], [8.734, 4.957, 11.042], [7.893, 7.315, 16.004], [2.022, 5.938, 5.914], [6.277, 7.185, 7.932], [7.14, 9.125, 10.817], [3.202, 4.806, 5.947], [3.911, 0.792, 6.617], [8.727, 9.536, 7.128], [6.492, 2.728, 9.407], [3.847, 7.892, 7.683], [6.396, 7.02, 15.547], [3.892, 2.138, 5.659], [4.679, 3.568, 7.671], [0.535, 7.675, 8.017], [0.061, 2.708, 6.208], [8.067, 3.539, 11.561], [7.195, 4.681, 5.709], [7.486, 8.92, 6.297], [1.434, 8.998, 8.261], [0.747, 5.16, 5.197], [5.519, 8.7, 12.779], [3.81, 9.864, 5.836], [0.141, 7.12, 9.526], [7.769, 1.057, 10.858], [4.696, 6.065, 11.985], [3.158, 1.657, 12.129], [7.202, 4.192, 7.247], [10.064, 4.243, 5.858], [5.734, 5.881, 16.545], [3.73, 5.594, 10.779], [5.148, 2.332, 8.6], [7.341, 6.294, 5.648], [0.371, 0.977, 8.463], [4.085, 2.632, 11.247], [2.184, 0.059, 10.192], [2.702, 7.331, 5.324], [9.688, 4.899, 7.31], [8.979, 2.593, 8.284], [5.714, 4.137, 5.231], [2.286, 6.267, 10.713], [3.425, 4.077, 11.239], [8.254, 4.979, 9.493], [9.943, 1.676, 7.332], [0.488, 7.04, 12.372], [5.21, 1.019, 7.613], [3.532, 7.19, 14.066], [9.886, 0.889, 23.961], [10.188, 4.237, 15.655], [1.314, 1.628, 18.61], [1.136, 3.282, 21.945], [2.889, 4.699, 22.426], [1.136, 2.037, 23.533], [8.142, 7.281, 23.536], [9.116, 2.691, 16.282], [6.388, 4.7, 22.426], [8.297, 3.199, 19.769], [4.739, 10.482, 11.037], [7.927, 8.515, 19.773], [3.075, 7.218, 19.332], [6.191, 0.656, 18.688], [7.951, 9.856, 18.244], [8.148, 8.531, 21.954], [8.055, 4.337, 17.884], [1.138, 5.81, 22.146], [9.889, 9.946, 22.439], [1.14, 8.531, 21.953], [1.03, 3.257, 19.818], [1.166, 4.453, 18.281], [9.892, 8.578, 23.916], [2.888, 8.58, 23.909], [8.137, 2.034, 23.531], [2.886, 3.332, 23.901], [6.553, 2.143, 19.986], [6.593, 5.695, 18.498], [9.887, 3.33, 23.906], [4.637, 0.561, 22.142], [9.863, 4.442, 20.311], [4.751, 4.646, 18.319], [6.328, 9.757, 20.341], [2.879, 4.19, 20.301], [4.484, 8.587, 19.776], [0.509, 9.456, 15.816], [4.639, 5.814, 22.138], [9.88, 9.491, 20.157], [6.385, 3.331, 23.897], [4.286, 1.688, 19.041], [2.886, 9.948, 22.435], [4.038, 9.232, 14.18], [2.892, 6.137, 23.954], [6.533, 4.618, 20.239], [8.14, 0.558, 22.147], [9.853, 1.889, 20.177], [2.403, 9.877, 15.403], [0.784, 9.494, 17.919], [2.887, 0.891, 23.957], [8.5, 1.91, 18.108], [1.135, 0.559, 22.148], [4.635, 3.288, 21.943], [6.387, 9.949, 22.434], [8.364, 6.835, 18.882], [6.389, 6.138, 23.954], [5.573, 8.427, 15.547], [8.143, 3.282, 21.945], [8.14, 5.811, 22.142], [10.035, 0.603, 18.606], [4.749, 3.367, 19.865], [4.636, 2.037, 23.527], [4.641, 7.284, 23.532], [9.888, 6.136, 23.958], [9.889, 4.697, 22.431], [6.209, 6.344, 14.076], [1.139, 7.282, 23.537], [9.407, 9.533, 14.623], [6.39, 8.58, 23.906], [2.804, 9.688, 20.312], [4.639, 8.536, 21.95], [6.385, 0.891, 23.955], [1.235, 8.526, 19.719], [5.083, 0.405, 14.491], [6.068, 7.369, 19.478], [7.813, 2.14, 14.999], [6.037, 1.185, 16.834], [7.316, 10.093, 15.68], [3.219, 1.026, 17.153], [0.723, 6.888, 18.808], [3.973, 3.034, 16.249], [1.588, 5.856, 14.524], [5.546, 2.562, 14.584], [2.76, 5.812, 16.714], [8.962, 8.208, 12.598], [10.176, 0.925, 16.465], [4.719, 9.749, 18.216], [9.769, 6.023, 17.213], [0.53, 7.458, 15.638], [4.177, 4.783, 16.532], [4.136, 4.791, 14.405], [2.203, 5.901, 18.421], [8.233, 6.218, 11.849]]}, "structure_after_r2SCAN": {"cell_angstrom": [10.5, 10.5, 29.0], "elements": "O O O Si O O Si O O Si Si Si O O Si Si O Si O Si O Si Si Si O O Si O Si O O O Si Si O O Si O O Si O O Si O O O O O O O O O O Si O Si Si O O Si O O O O O O O O Si O O O O O O O Hf Hf Hf Hf Hf Hf O Hf O Hf O O O O Hf O Hf O O O Hf O O Hf O O O O O O Hf Hf O O O O Hf Hf O O O O O O O O O O Hf O O O O O Hf Hf Hf Hf O Hf O Hf O O O O O Hf O O O O La La O O La La O La O O La O Al O Al O", "tags": "10010000100000111011110111110010001010000100001011110011000110000111010121122221211111121222112222112211111121212121211121222121221122221212122111111111111111111111", "positions_angstrom": [[2.766, 9.641, 12.604], [1.394, 6.51, 7.296], [8.62, 4.161, 5.039], [0.652, 6.379, 10.868], [8.257, 10.079, 8.579], [5.277, 7.773, 5.511], [3.845, 8.242, 6.079], [9.301, 0.424, 6.477], [4.852, 8.18, 10.116], [4.896, 7.31, 8.789], [1.675, 0.043, 8.664], [8.517, 4.153, 8.167], [9.757, 8.275, 7.21], [2.667, 0.768, 7.628], [8.267, 10.129, 10.207], [7.037, 2.461, 10.914], [5.637, 2.624, 11.842], [6.628, 7.547, 6.365], [4.449, 5.836, 9.353], [3.128, 0.164, 11.452], [4.018, 2.155, 9.718], [5.54, 9.122, 11.231], [4.367, 3.67, 6.082], [4.587, 6.203, 13.572], [9.562, 9.607, 10.948], [10.385, 4.921, 10.994], [8.731, 4.931, 11.042], [7.805, 7.435, 15.88], [2.022, 5.938, 5.914], [6.277, 7.185, 7.932], [7.104, 9.112, 10.799], [3.202, 4.806, 5.947], [3.911, 0.792, 6.617], [8.727, 9.536, 7.128], [6.494, 2.721, 9.406], [3.847, 7.892, 7.683], [6.293, 7.142, 15.492], [3.892, 2.138, 5.659], [4.679, 3.568, 7.671], [0.535, 7.675, 8.017], [0.061, 2.708, 6.208], [8.089, 3.502, 11.546], [7.195, 4.681, 5.709], [7.486, 8.92, 6.297], [1.434, 8.998, 8.261], [0.747, 5.16, 5.197], [5.482, 8.764, 12.784], [3.81, 9.864, 5.836], [0.113, 7.108, 9.507], [7.735, 1.029, 10.87], [4.638, 6.113, 11.976], [3.134, 1.687, 12.108], [7.202, 4.192, 7.247], [10.064, 4.243, 5.858], [5.536, 6.083, 16.502], [3.7, 5.61, 10.764], [5.148, 2.332, 8.6], [7.341, 6.294, 5.648], [0.371, 0.977, 8.463], [4.08, 2.652, 11.236], [2.153, 0.087, 10.19], [2.702, 7.331, 5.324], [9.688, 4.899, 7.31], [8.979, 2.593, 8.284], [5.714, 4.137, 5.231], [2.252, 6.268, 10.706], [3.423, 4.096, 11.246], [8.246, 4.977, 9.495], [9.943, 1.676, 7.332], [0.433, 7.057, 12.336], [5.21, 1.019, 7.613], [3.457, 7.275, 14.043], [9.556, 1.114, 23.812], [10.16, 4.386, 15.376], [1.1, 1.654, 18.704], [0.807, 3.507, 21.796], [2.559, 4.924, 22.277], [0.806, 2.261, 23.384], [7.812, 7.506, 23.387], [9.371, 2.639, 15.825], [6.059, 4.925, 22.276], [8.019, 3.432, 19.56], [4.709, 10.5, 11.008], [7.652, 8.822, 19.644], [2.837, 7.38, 19.193], [5.773, 0.849, 18.502], [7.743, 10.237, 18.138], [7.818, 8.755, 21.804], [7.709, 4.687, 17.956], [0.808, 6.034, 21.996], [9.559, 10.17, 22.29], [0.81, 8.756, 21.803], [0.679, 3.374, 19.698], [0.822, 4.448, 18.1], [9.562, 8.802, 23.766], [2.558, 8.804, 23.76], [7.808, 2.259, 23.382], [2.556, 3.557, 23.752], [6.289, 2.388, 19.678], [6.291, 5.982, 18.468], [9.557, 3.555, 23.757], [4.307, 0.786, 21.993], [9.559, 4.63, 20.173], [4.506, 4.824, 18.201], [6.005, 10.043, 20.177], [2.529, 4.549, 20.041], [4.162, 8.792, 19.622], [0.417, 9.428, 15.736], [4.31, 6.038, 21.988], [9.604, 9.697, 20.047], [6.056, 3.555, 23.748], [3.973, 1.913, 18.86], [2.556, 10.172, 22.286], [3.955, 9.314, 14.177], [2.563, 6.361, 23.805], [6.176, 4.837, 20.161], [7.81, 0.782, 21.997], [9.465, 2.026, 20.022], [2.318, 9.881, 15.379], [0.43, 9.501, 17.818], [2.558, 1.116, 23.808], [8.741, 2.401, 17.7], [0.806, 0.784, 21.999], [4.305, 3.512, 21.793], [6.057, 10.173, 22.285], [8.088, 7.208, 18.682], [6.06, 6.362, 23.804], [5.476, 8.548, 15.52], [7.814, 3.507, 21.795], [7.81, 6.035, 21.993], [9.796, 0.765, 18.458], [4.473, 3.57, 19.712], [4.306, 2.262, 23.378], [4.311, 7.508, 23.383], [9.558, 6.36, 23.809], [9.559, 4.922, 22.281], [6.127, 6.429, 14.043], [0.81, 7.507, 23.388], [9.313, 9.65, 14.59], [6.061, 8.804, 23.757], [2.477, 9.846, 20.177], [4.309, 8.76, 21.801], [6.055, 1.115, 23.806], [0.95, 8.598, 19.615], [4.992, 0.508, 14.427], [5.818, 7.634, 19.506], [7.856, 2.068, 14.789], [6.016, 1.434, 16.688], [7.192, 10.208, 15.553], [2.747, 1.24, 17.003], [0.517, 6.861, 18.863], [3.766, 3.134, 16.178], [1.443, 5.858, 14.446], [5.506, 2.654, 14.627], [2.522, 5.837, 16.714], [8.894, 8.195, 12.608], [10.504, 1.036, 16.269], [4.351, 9.95, 18.023], [9.559, 6.089, 17.192], [0.345, 7.452, 15.55], [3.98, 4.913, 16.416], [4.065, 4.889, 14.417], [2.017, 5.846, 18.473], [8.224, 6.164, 11.885]]}, "run_times": ["melt and quench of 2 cells with the learned potential PET-MAD, 64 runs (164 atoms): 2,437 to 4,564 s each on 4 vCPUs (AMD EPYC, Intel Xeon).", "r²SCAN relaxation, 128 runs (164 atoms): 139 to 1,220 s each on 16 vCPUs (AMD EPYC, Intel Xeon).", "HSE06 single point, 4 runs (164 atoms): 522 to 1,167 s each on 16 vCPUs (AMD EPYC, Intel Xeon)."]}